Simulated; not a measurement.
{"formula": "ZnV2O6", "space_group": "Pbcn", "property": "point defect", "of": {"defect": "Al on Zn's site"}, "method": {"name": "HSE06 supercell at one k-point, with the atoms held where r²SCAN left them after a search in PBEsol, and corrected for its size", "program": "VASP 6.6.1, with our DFT code for the band gap and the permittivities, and pydefect 0.10.1 for the correction", "known_error": "Twenty donors' levels were 0.13 eV from measured ones on average, but the eight deeper than 0.1 eV were 0.3 off and the worst 1.2."}, "notes": ["Charges from +1 to −1 were calculated, in a supercell of 144 atoms whose images lie 11.1 Å apart. There, at one mean-value k-point, away from Γ, VASP relaxed ten defect structures with PBEsol, and then, with r²SCAN, the best at each charge that the defect held. A relaxation stops, often at its first step in the second functional, once it is predicted to gain under 4 meV more in the first or 8 meV in the second, and that gain is counted. One that runs out of steps may have up to 50 meV left. The size correction (after Kumagai and Oba) uses a static permittivity of 22 to 34 by axis.", "Only the nearest neighbours are listed, so longer bonds may be left out.", "In such a compound of V, HSE06's gap may be too wide as well as too narrow, and the levels' depths err with it.", "The remaining notes are on the crystal's structure and ground state.", "In our tests on thirteen oxides of pentavalent V, the gap in r²SCAN was from 13% narrower than the measured one to 30% wider, and more often wider."], "caution": "Some of these results are doubtful; see the notes after them.", "values": {"host_band_gap_eV": 3.51, "stable_charges": [1, 0], "further_charges_may_be_stable": true, "transition_levels": [{"charges": "+1/0", "above_valence_band_eV": 2.39, "below_conduction_band_eV": 1.11}]}, "structure": {"cell": {"a": 13.515, "b": 5.589, "c": 4.778}, "sites": [["Zn", "4c", 0, 0.188, 0.25], ["V", "8d", 0.1627, 0.3158, 0.7464], ["O", "8d", 0.0837, 0.1247, 0.5988], ["O", "8d", 0.0984, 0.3997, 0.0516], ["O", "8d", 0.2467, 0.3644, 0.4046]], "relaxed_in": "r²SCAN", "starting_structure": "a calculated one from the Materials Cloud three-dimensional crystals database, as copied in the data set Massive Atomic Diversity"}, "ground_state": {"method": "r²SCAN", "program": "our DFT code", "energy_above_hull_meV_per_atom": 11, "magnetic_order": "none"}, "notes_on_the_results": {"notes": ["VASP then ran HSE06 on two of the defect's structures and on the perfect cell, with the atoms held. Those are the states that were stable in r²SCAN or might become so, and the hybrid hasn't tested any other charge. The valence-band top is the perfect cell's highest level, moved by r²SCAN's step from its k-point to the true top, and the gap of 3.5 eV is HSE06's by our DFT code.", "As the Fermi level rises through the gap, the defect's charge goes from +1 to 0. (+1/0) lies 2.39 eV above the valence-band top and 1.11 eV below the conduction-band bottom. No negative state was found to be stable in the gap (but no starting structure put a second electron into the first one's distortion).", "Counting from the valence-band top, the study from r²SCAN's energies, in the same gap, has (+1/0) at 2.97 eV. That study's energy at a charge of 0 isn't plain r²SCAN's, whose self-interaction tends to spread a carrier. The trapped electron's energy is taken from its orbital, as calculated in the same structure without that carrier.", "At a charge of +1, it has 6 O at 1.90 to 2.00 Å, where Zn had 6 O at 2.02 to 2.20 Å. At a charge of 0, with one unpaired electron and 80% of the atoms' spin on one V, it has 6 O at 1.85 to 2.04 Å, where Zn had 6 O at 2.02 to 2.20 Å.", "At a charge of 0, HSE06 leaves a force of 1.1 eV/Å, net of any in the perfect cell, on an atom, so that state might gain up to some tenths of an eV by relaxing. With self-interaction taken out, the study in r²SCAN traps an electron 0.53 eV from the conduction-band bottom, at a charge of 0. Methods can differ by half an eV or more on such a carrier, even on one structure.", "At a charge of −1 the extra electrons spread widely from each of the search's usual starting structures that settled in PBEsol, whose conduction band lies too low. A DX centre isn't ruled out.", "The remaining notes are on the crystal's structure and ground state.", "Another structure of this formula, one from the Materials Project in space group C2/m, lies 6 meV per atom below the crystal."]}, "run_times": {"this_property": ["Our DFT code, r²SCAN single point (36 atoms, 24 k-points): 17 s on 4 vCPUs (AMD EPYC).", "Our DFT code, HSE06 single point with band energies (36 atoms, 24 k-points, bands at 6 k-points): 4.4 min on 16 vCPUs (AMD EPYC).", "Our DFT code, r²SCAN single point with band energies (36 atoms, 64 k-points, bands at 4 k-points): 8 s on 16 vCPUs (AMD EPYC).", "Our DFT code, r²SCAN DFPT Γ-point phonons, permittivity and Born charges with their ground state (36 atoms, 40 k-points, further k-points of its own for the field's response): 1.8 min on 16 vCPUs (AMD EPYC).", "pydefect, finite-size charge corrections, 17 runs: 2 to 7 s each on 4 vCPUs, summing to 59 s.", "Its runs, timed or not, include those on the perfect crystal, and the semilocal search for the defect's structures."]}}